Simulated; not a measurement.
{"reaction": "Ti(NMe2)4 + H2 → TiH(NMe2)3 + HNMe2", "what": "Exchange of NMe2 in tetrakis(dimethylamido)titanium (TDMAT) with H2, in the gas", "ligands": {"NMe2": "dimethylamido"}, "about": "Each species is calculated as one uncharged molecule in vacuum, in its lowest form found, whatever its form in a real solid, liquid or vapour. Molecules are chosen to fill series, and some have never been made.", "series": ["Exchange of X in TiX4 with H2, in the gas", "Exchange of NMe2 in Ti(NMe2)4 with a co-reactant, in the gas"], "method": {"program": "The DFT code, in Gaussian basis sets, with all electrons and scalar relativity (X2C).", "structures": "Shapes, conformers and spins were searched with the learned potential OrbMol-v2. The lowest few of each spin were then relaxed in PBE0-D3(BJ), which also gave the harmonic vibrations. That used x2c-TZVPPall on C and H, and the energies' basis on other atoms.", "energies": "Single points on those structures, each with a search for lower electronic states, in x2c-TZVPPall (quadruple zeta from K on) with added diffuse functions, and with no counterpoise correction. Open shells are unrestricted, and so is a singlet where that lowers it. Each species has the spin that is lowest in ωB97M-V, which is the main method. ωB97M(2) is a double hybrid.", "CCSD(T)": "On restricted Hartree–Fock orbitals, in x2c-TZVPPall, plus MP2's change on going to x2c-QZVPPall with added diffuse functions. Hf to Hg instead have cc-pwCVTZ-PP and cc-pwCVQZ-PP, with core potentials. The valence is correlated, with any shells just under it, and the rest is frozen. It isn't extrapolated to a complete basis.", "thermal_terms": "An ideal gas at 1 bar, of rigid rotors with PBE0-D3(BJ)'s unscaled harmonic vibrations. The entropy of modes under about 100 cm⁻¹ is damped by Grimme's formula. Only one conformer counts, so entropies and free energies of floppy molecules are rough. All the methods share these terms, and the spin–orbit shift.", "charges_and_bond_orders": "Intrinsic charges and spin populations come from the DFT code's own form of intrinsic atomic orbitals, and bond orders are Wiberg–Mayer indices in similar orbitals.", "spin_orbit_coupling": "Only degenerate radicals' first-order lowering is counted, from their PBE0 orbitals, or for a free atom from the DFT code's built-in PBE atom."}, "check_against_measurements": "This reaction counts as unchecked, as the check had too few cases like it. On 30 measured exchange enthalpies (nearly all the mean, per ligand, of replacing all of a centre's halides, methyls or hydrides with HF or water), ωB97M-V is off by a mean of 5 kJ/mol (11%), and passes the marks that were set beforehand.", "check_of_the_search": "Of 139 random reactions that were searched again, with 2.5 times the effort and other random starts, 0 of 263 species and 2 of 32 saddles came out over 4 kJ/mol lower. The largest fall in a barrier was 41 kJ/mol (13%). The reaction enthalpies moved by a mean of 0.1 kJ/mol (0.04%). That leaves out 1 whose repeat hadn't ended.", "products_less_reactants": {"enthalpy_at_298_K_kJ_per_mol": {"ωB97M-V": 81.3, "PBE0-D3(BJ)": 86.0, "r²SCAN-D4": 95.6, "ωB97M(2)": 88.8, "CCSD(T)": 94.9}, "agreement": "The 5 values agree on its sign. They span 14 kJ/mol, or 18% of ωB97M-V's.", "its_parts_kJ_per_mol": {"ωB97M-V electronic energy": 68.5, "spin–orbit shift": 0.0, "PBE0-D3(BJ) zero-point energy": 20.8, "heating to 298 K": -7.9}, "PBE0-D3(BJ)_entropy_at_298_K_J_per_mol_K": 47, "ωB97M-V_Gibbs_energy_at_1_bar_kJ_per_mol": {"298 K": 67, "500 K": 56, "700 K": 45}, "D3(BJ)_dispersion's_part_of_PBE0's_value_kJ_per_mol": 18.1}, "barrier": {"path": "One step, in the reactant's spin, in which one molecule of the co-reactant binds to the centre, and passes a hydrogen to the leaving ligand's donor atom. No other mechanism was searched, and one may be faster.", "search": "It's the lowest found in 40 tries with the learned potential OrbMol-v2, refined in PBE0-D3(BJ). Only the potential's own saddle, which lies close by, was followed downhill to both sides.", "check_against_measurements": "This kind of step is unchecked, as the check had no such case. A check on 9 measured activation energies (of β-hydride elimination from alkyls of B, Al and Ga, and of the decay of SiH4, Si2H6 and GeH4) missed its marks, as only 5 gave a saddle in PBE0. With ωB97M-V added for such saddles, 9 of the same cases give one, and ωB97M-V is off by a mean of 10 kJ/mol (6.3%), and most on Si2H6, whose saddle lies under its products. Its changes between like molecules are 83% off, and too few are clear for a verdict.", "from_the_separate_reactants_to_the_saddle_without_tunnelling": {"enthalpy_at_298_K_kJ_per_mol": {"ωB97M-V": 113.2, "PBE0-D3(BJ)": 101.9, "r²SCAN-D4": 101.5, "ωB97M(2)": 109.1, "CCSD(T)": 108.3}, "agreement": "The 5 values agree on its sign. They span 12 kJ/mol, or 10% of ωB97M-V's.", "its_parts_kJ_per_mol": {"ωB97M-V electronic energy": 107.6, "spin–orbit shift": 0.0, "PBE0-D3(BJ) zero-point energy": 15.4, "heating to 298 K": -9.8}, "PBE0-D3(BJ)_entropy_at_298_K_J_per_mol_K": -140, "ωB97M-V_Gibbs_energy_at_1_bar_kJ_per_mol": {"298 K": 155, "500 K": 182, "700 K": 209}, "D3(BJ)_dispersion's_part_of_PBE0's_value_kJ_per_mol": -10.0}, "saddle_in_PBE0-D3(BJ)": {"imaginary_wavenumber_cm⁻¹": 990, "breaking": [{"bond": "H–H", "length_Å": 0.966, "order": 0.51}, {"bond": "Ti–N", "length_Å": 2.091, "order": 0.55}], "forming": [{"bond": "N–H", "length_Å": 1.389, "order": 0.32}, {"bond": "Ti–H", "length_Å": 1.94, "order": 0.29}], "moving_hydrogen's_intrinsic_charge_e": 0.14, "centre's_intrinsic_charge_e": 1.28, "atoms_Å": "Ti 0.000 0.000 0.000; C -1.918 0.394 -2.272; N -1.549 -0.311 -1.070; C -2.567 -1.258 -0.692; H -2.072 -0.305 -3.106; H -2.858 0.951 -2.143; H -1.139 1.097 -2.562; H -3.523 -0.762 -0.476; H -2.269 -1.823 0.192; H -2.753 -1.984 -1.497; C 0.284 -3.019 -0.792; N 0.516 -2.015 0.220; C 1.210 -2.548 1.368; H -0.417 -3.783 -0.434; H -0.149 -2.564 -1.683; H 1.210 -3.538 -1.083; H 1.459 -1.746 2.064; H 2.142 -3.064 1.088; H 0.586 -3.273 1.904; C 1.711 2.295 -1.233; N 0.547 1.731 -0.612; C -0.467 2.741 -0.398; H 2.470 1.530 -1.391; H 2.150 3.094 -0.616; H 1.469 2.746 -2.208; H -1.355 2.315 0.075; H -0.100 3.550 0.250; H -0.784 3.201 -1.345; C -1.125 -0.525 2.668; N -0.292 0.326 1.858; C 0.179 1.460 2.612; H -1.446 -1.406 2.112; H -0.586 -0.878 3.559; H -2.023 0.003 3.021; H 0.823 2.091 2.002; H -0.654 2.074 2.986; H 0.755 1.136 3.491; H 1.781 -0.320 -0.698; H 1.440 -1.160 -0.366"}}, "rates": {"method": "Transition-state theory for this one path, with no tunnelling or recrossing, for a free precursor molecule in 100 Pa of the co-reactant. It's capped where the step or its reverse would outrun the collisions of hard spheres 5 Å across. It's the forward rate alone, in the high-pressure limit, so a small molecule at a reactor's pressure can be far slower, and a surface far faster. The rates aren't checked against measurements, and an error of 10 kJ/mol changes one 8-fold at 300 °C. The methods share their entropies, whose error can be tenfold too, and isn't in the spread.", "200 °C": {"log10_of_the_rate_per_s": {"ωB97M-V": -9.7, "PBE0-D3(BJ)": -8.4, "r²SCAN-D4": -8.4, "ωB97M(2)": -9.2, "CCSD(T)": -9.1}, "spread_across_methods_in_powers_of_ten": 1.3, "in_ωB97M-V": {"set_by": "the saddle", "ΔH_kJ_per_mol": 110, "log10_of_the_prefactor_of_exp(−ΔH/RT)_per_s": 2.5}}, "300 °C": {"log10_of_the_rate_per_s": {"ωB97M-V": -7.4, "PBE0-D3(BJ)": -6.4, "r²SCAN-D4": -6.3, "ωB97M(2)": -7.0, "CCSD(T)": -6.9}, "spread_across_methods_in_powers_of_ten": 1.1, "in_ωB97M-V": {"set_by": "the saddle", "ΔH_kJ_per_mol": 109, "log10_of_the_prefactor_of_exp(−ΔH/RT)_per_s": 2.6}}, "400 °C": {"log10_of_the_rate_per_s": {"ωB97M-V": -5.8, "PBE0-D3(BJ)": -4.9, "r²SCAN-D4": -4.9, "ωB97M(2)": -5.4, "CCSD(T)": -5.4}, "spread_across_methods_in_powers_of_ten": 0.9, "in_ωB97M-V": {"set_by": "the saddle", "ΔH_kJ_per_mol": 108, "log10_of_the_prefactor_of_exp(−ΔH/RT)_per_s": 2.6}}}, "species": [{"species": "Ti(NMe2)4", "name": "tetrakis(dimethylamido)titanium (TDMAT)", "formula": "C8H24N4Ti", "spin": "singlet", "starts_relaxed": {"by the learned potential": 32, "by DFT, until clearly higher": 1}, "in_PBE0-D3(BJ)": {"bonds_to_the_centre": [{"ligand": "NMe2", "count": 4, "distances_Å": {"Ti–N": 1.903}, "bond_order": 0.95, "relaxed_force_constant_N_per_m": 297, "ligand's_intrinsic_charge_e": -0.33}], "angles_degrees": {"N–Ti–N": [109, 110]}, "centre's_charge_e": {"intrinsic": 1.33, "Bader": 2.12}, "dipole_moment_D": 0.01, "highest_filled_level_eV": -5.78, "orbital_gap_eV": 5.34, "zero_point_energy_kJ_per_mol": 855.4, "entropy_at_298_K_J_per_mol_K": 607, "strongest_harmonic_infrared_bands_[cm⁻¹,km/mol]": [[601, 274], [993, 619], [1292, 217], [2964, 1028], [2997, 401]], "atoms_Å": "Ti 0.000 0.000 0.000; C -1.361 -0.550 -2.479; N -1.520 -0.034 -1.143; C -2.874 0.354 -0.856; H -2.006 -1.423 -2.659; H -1.615 0.203 -3.240; H -0.328 -0.861 -2.655; H -3.223 1.143 -1.538; H -2.958 0.728 0.165; H -3.569 -0.493 -0.962; C 0.162 -2.879 -0.083; N 0.926 -1.658 -0.118; C 2.335 -1.890 -0.283; H 0.453 -3.517 0.764; H -0.906 -2.666 0.014; H 0.300 -3.472 -0.999; H 2.879 -0.946 -0.318; H 2.549 -2.435 -1.215; H 2.746 -2.490 0.542; C 1.137 2.187 -1.745; N 1.159 1.412 -0.535; C 2.191 1.835 0.377; H 0.338 1.847 -2.404; H 2.087 2.108 -2.294; H 0.972 3.255 -1.540; H 2.161 1.245 1.298; H 3.194 1.717 -0.060; H 2.080 2.893 0.657; C -0.596 -0.659 2.886; N -0.565 0.277 1.796; C -0.994 1.596 2.184; H -0.255 -1.642 2.559; H 0.053 -0.338 3.715; H -1.610 -0.770 3.296; H -0.932 2.290 1.341; H -2.036 1.597 2.539; H -0.374 2.004 2.996"}}, {"species": "H2", "name": "hydrogen", "formula": "H2", "smiles": "[H][H]", "spin": "singlet"}, {"species": "TiH(NMe2)3", "name": "tris(dimethylamido)hydridotitanium", "formula": "C6H19N3Ti", "spin": "singlet", "starts_relaxed": {"by the learned potential": 32, "by DFT, until clearly higher": 1}, "in_PBE0-D3(BJ)": {"bonds_to_the_centre": [{"ligand": "H", "count": 1, "distances_Å": {"Ti–H": 1.736}, "bond_order": 0.77, "relaxed_force_constant_N_per_m": 151, "ligand's_intrinsic_charge_e": -0.39}, {"ligand": "NMe2", "count": 3, "distances_Å": {"Ti–N": 1.88}, "bond_order": 1.03, "relaxed_force_constant_N_per_m": 323, "ligand's_intrinsic_charge_e": -0.28}], "angles_degrees": {"H–Ti–N": [107], "N–Ti–N": [112]}, "centre's_charge_e": {"intrinsic": 1.22, "Bader": 2.03}, "dipole_moment_D": 1.99, "highest_filled_level_eV": -6.28, "orbital_gap_eV": 5.75, "zero_point_energy_kJ_per_mol": 659.5, "entropy_at_298_K_J_per_mol_K": 513, "strongest_harmonic_infrared_bands_[cm⁻¹,km/mol]": [[640, 269], [985, 409], [1647, 376], [2977, 563], [3018, 201]], "atoms_Å": "Ti 0.000 0.000 0.000; H -0.969 1.381 0.409; C 2.142 0.970 1.492; N 1.290 -0.187 1.354; C 1.583 -1.230 2.295; H 3.198 0.719 1.324; H 1.864 1.745 0.768; H 2.057 1.420 2.490; H 0.915 -2.079 2.145; H 1.470 -0.883 3.332; H 2.615 -1.591 2.184; C 2.153 0.474 -2.105; N 0.792 0.356 -1.667; C -0.174 0.581 -2.716; H 2.838 0.292 -1.276; H 2.363 1.473 -2.511; H 2.384 -0.253 -2.896; H -1.195 0.501 -2.327; H -0.074 1.583 -3.151; H -0.069 -0.152 -3.529; C -1.833 -1.741 1.169; N -1.149 -1.486 -0.077; C -1.508 -2.400 -1.125; H -1.544 -1.004 1.927; H -2.922 -1.672 1.055; H -1.597 -2.738 1.566; H -0.964 -2.164 -2.040; H -1.269 -3.437 -0.850; H -2.584 -2.361 -1.345"}}, {"species": "HNMe2", "name": "dimethylamine", "formula": "C2H7N", "smiles": "CNC", "spin": "singlet"}], "run_times": ["search over shapes, conformers and spins, with the learned potential OrbMol-v2, 4 runs (2 to 37 atoms): 10 to 394 s each on 4 vCPUs (AMD EPYC).", "PBE0-D3(BJ) relaxations and vibrations, in the DFT code, 2 runs (29 to 37 atoms): 170 to 271 s each on 16 vCPUs (AMD EPYC).", "single points in four functionals, with PBE0's charges and bond orders, in the DFT code, 3 runs (29 to 39 atoms): 100 to 186 s each on 16 vCPUs (AMD EPYC).", "PBE0-D3(BJ) relaxations and vibrations, in the DFT code, 2 runs (2 to 10 atoms): 3 to 17 s each on 4 vCPUs (AMD EPYC).", "single points in four functionals, with PBE0's charges and bond orders, in the DFT code, 2 runs (2 to 10 atoms): 10 to 28 s each on 4 vCPUs (AMD EPYC).", "CCSD(T) in a triple-zeta basis, and MP2 in a quadruple-zeta one, in the DFT code (37 atoms): 105 s on one H100.", "CCSD(T) in a triple-zeta basis, and MP2 in a quadruple-zeta one, in the DFT code (2 atoms): 3 s on 4 vCPUs (AMD EPYC).", "CCSD(T) in a triple-zeta basis, and MP2 in a quadruple-zeta one, in the DFT code, 2 runs (29 to 39 atoms): 39 to 103 s each on one H200.", "CCSD(T) in a triple-zeta basis, and MP2 in a quadruple-zeta one, in the DFT code (10 atoms): 11 s on 8 vCPUs (AMD EPYC).", "search for the saddle point, with the learned potential OrbMol-v2 (39 atoms): 1,646 s on 4 vCPUs (AMD EPYC).", "PBE0-D3(BJ) saddle search and vibrations, in the DFT code (39 atoms): 246 s on 16 vCPUs (AMD EPYC)."]}